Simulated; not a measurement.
{"formula": "La6Ge2SbTe3", "space_group": "C2/m", "property": "Mössbauer parameters", "of": {"nucleus": "121Sb"}, "method": {"name": "r²SCAN+rVV10", "program": "dft", "known_error": "In our tests its isomer shifts missed 16 measured ones by 0.5 mm/s on average, and its quadrupole couplings missed 83 measured ones of various elements, three of them Sb's, by 10% in the median."}, "notes": ["The parameters are for atoms at rest. Velocities are for the γ ray of 37.13 keV. The coupling is eQVzz, for the ground level's tabulated quadrupole moment Q of −543 mb (Stone, IAEA, INDC(NDS)-0833, 2021).", "The isomer shift is against InSb, from the density at the nucleus by a straight line that is fitted to the measured shifts of 16 sites. In our tests that line put InSb itself at +0.47 mm/s, and not at zero. How well it ranks similar crystals hasn't been tested.", "Spin–orbit coupling is left out, which can move the gradients at and beside Sb and Te. In our tests it moved some heavy elements' by next to nothing, and Bi's in Bi₂Se₃ by over half."], "structure": {"cell": {"a": 19.842, "b": 4.516, "c": 9.146, "beta": 103.83}, "sites": [["La", "4i", 0.1669, 0, 0.1038], ["La", "4i", 0.1727, 0, 0.5693], ["La", "4i", 0.4914, 0, 0.75], ["Ge", "4i", 0.3329, 0, 0.6665], ["Sb", "2a", 0, 0, 0], ["Te", "2c", 0, 0, 0.5], ["Te", "4i", 0.3361, 0, 0.1667]], "relaxed_in": "r²SCAN+rVV10", "starting_structure": "a calculated one from the Alexandria database"}, "values": {"sites": {"Sb": {"isomer_shift_mm_per_s": 1.14, "quadrupole_coupling_mm_per_s": -1.0, "Vzz_1e21_V_per_m2": 2.29, "asymmetry": 0.29, "Vzz_axis": "at 57° to its shortest bond (to La)"}}}, "ground_state": {"method": "r²SCAN+rVV10", "program": "dft", "energy_above_hull_meV_per_atom": 0, "magnetic_order": "none"}, "notes_on_the_results": {"notes": ["By Löwdin's projections, Sb's valence shell holds 1.52 s and 3.89 p electrons, of which the p orbital along the axis of Vzz holds 1.31 electrons, and the two across it 1.29 each on average. These counts move charge from anions to cations, so they compare only between sites with like neighbours, and to about 0.03 electron. In our tests an imbalance of under 0.2 electron followed the gradient poorly. In a few test crystals an s electron was worth about −19 mm/s of shift, and a p electron +1."]}, "run_times": {"this_property": ["r²SCAN+rVV10 single point with electric field gradients, 2 runs (12 atoms): 20 s (240 k-points) and 31 s (525 k-points) on 16 vCPUs (AMD EPYC).", "r²SCAN+rVV10 single point (12 atoms, 240 k-points): 34 s on 16 vCPUs (AMD EPYC).", "Together these used 23 vCPU-minutes."]}}